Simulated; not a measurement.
{"formula": "C6H3N2SBr", "space_group": "P-1", "property": "refractive index and optical absorption", "method": {"name": "r²SCAN+rVV10 by independent particles, moved to HSE06's gap, without excitons, local fields, phonons or spin–orbit coupling", "program": "dft", "known_error": "In our tests on three crystals of molecules or rare-gas atoms the refractive index was 6 to 9% too high, partly because their relaxed cells are denser than the measured ones."}, "notes": ["Local fields, which are strong in a molecule or a molecular ion, would lower the index most along its bonds, and can halve the birefringence.", "The onsets rest on HSE06's gap, which is too narrow in such crystals, and leave out excitons, which lower a real edge and so take back much of that error, or reverse it. In our two tests, that gap lay 0.3 and 0.4 eV above the measured edge of absorption.", "Coordinates of k are in the reciprocal axes of the conventional cell.", "The remaining notes are on the crystal's structure and ground state.", "In a crystal of molecules, the gap in r²SCAN+rVV10 was typically 35 to 45% narrower than by G₀W₀ in our tests."], "structure": {"cell": {"a": 6.982, "b": 7.142, "c": 7.582, "alpha": 68.84, "beta": 76.25, "gamma": 69.36}, "sites": [["C", "2i", 0.1661, 0.0702, 0.2378], ["C", "2i", 0.1914, 0.2553, 0.0927], ["C", "2i", 0.2012, 0.8892, 0.1953], ["C", "2i", 0.2539, 0.2609, 0.9057], ["C", "2i", 0.2625, 0.8874, 0.0043], ["C", "2i", 0.2908, 0.0762, 0.8589], ["H", "2i", 0.1224, 0.0733, 0.3839], ["H", "2i", 0.1641, 0.3949, 0.1322], ["H", "2i", 0.2769, 0.4016, 0.7961], ["N", "2i", 0.3053, 0.7253, 0.9374], ["N", "2i", 0.3563, 0.0499, 0.6852], ["S", "2i", 0.378, 0.8088, 0.7125], ["Br", "2i", 0.1789, 0.6375, 0.3869]], "relaxed_in": "r²SCAN+rVV10", "starting_structure": "a measured one from the Crystallography Open Database"}, "values": {"refractive_index_at_long_wavelengths": 2.0, "electronic_permittivity": 4.0, "refractive_index_at_589_nm": 2.11, "refractive_index_at_589_nm_by_polarisation": {"at 18° from a": 1.64, "at 42° from b": 2.24, "at 28° from c": 2.38}, "birefringence_at_long_wavelengths": 0.619, "birefringence_at_589_nm": 0.745, "abbe_number": 11, "onset_of_direct_absorption_at_1_per_μm_eV": 3.35, "onset_above_band_gap_eV": 0.11, "onset_of_direct_absorption_at_10_per_μm_eV": 3.41, "direct_absorption_at_589_nm_per_μm": 0, "efficiency_of_an_ideal_solar_cell_0.5_μm_thick_by_direct_absorption_percent": 2.0}, "ground_state": {"method": "r²SCAN+rVV10", "program": "dft", "energy_above_hull_meV_per_atom": 332, "magnetic_order": "none"}, "notes_on_the_results": {"notes": ["Every transition is moved up by 0.69 eV, which makes the least direct gap 3.30 eV, as in HSE06. The band gap in HSE06 is 3.24 eV, and without phonons nothing is absorbed between the two.", "The transition across r²SCAN+rVV10's least direct gap, at a point near k = (0.21, 0.1, 0.08), is weak: its Kane energy 2|p|²/m is 0.03 eV, as a mean over polarisations. The first transition at that point whose mean Kane energy is 1 eV or more lies 0.79 eV higher.", "Some polarisation reaches 1 per μm at 3.33 eV, and at 3.45 eV all of them do, a spread of 0.12 eV. The first polarisation lies at 10° from b and the last at 35° from a, 72° apart.", "Up to 10 eV, the mean ε₂, smoothed by 0.1 eV, has 5 peaks, of which the lowest in energy and the most prominent are 4.3 at 3.6 eV, 5.7 at 4.3 eV, 3.4 at 6.0 eV and 2.6 at 7.4 eV."]}, "run_times": {"this_property": ["HSE06 single point with band energies (26 atoms, 36 k-points, bands at 8 k-points): 27 s on 16 vCPUs (AMD EPYC).", "r²SCAN+rVV10 single point with independent-particle optics (26 atoms, 60 k-points, 123 bands, k·p interpolation between the k-points): 21 s on 16 vCPUs (AMD EPYC).", "r²SCAN+rVV10 single point with independent-particle optics (26 atoms, 60 k-points, 1 k-point for the optics, 40 empty bands): 20 s on 16 vCPUs (AMD EPYC).", "Together these used 18 vCPU-minutes."]}}